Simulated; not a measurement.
{"formula": "V4AlSn", "space_group": "Cmmm", "property": "relaxed structure and formation energy", "method": {"name": "r²SCAN", "program": "dft", "known_error": "On magnetic metals in our tests, it missed measured formation enthalpies by 0.08 eV per atom and volumes by 2% on average. Its competing phases and elements may have used any of our builds. Put on one zero, their energies agreed within 0.13 meV per atom in nine of ten, but about one magnetic run in fifty ended in another state."}, "notes": ["A learned potential took the relaxation's first steps, and DFT finished it. No distortion of lower symmetry was looked for, except any that an order of spins or orbitals brings, so the crystal may be unstable against one.", "In our tests the cohesive energies of 22 transition metals missed by 0.4 eV per atom on average, and a compound carries its elements' errors in proportion.", "The states at the Fermi level are averaged over about 0.1 eV.", "A label such as V1 counts that element's sites, in the structure's order.", "The formation energy is relative to bcc V, fcc Al and grey Sn.", "Our list of phases has no other structure of this formula, so none was compared.", "r²SCAN puts grey tin, the reference for Sn, about 0.1 eV per atom too far below white tin, the metal (against the real difference in Mehl et al., arXiv:2010.07168). So a metal's formation energy can be about 0.1 eV too high for each Sn atom, as our fit to measured intermetallics also finds, with a wide scatter. That changes its energy above the hull only where elemental Sn is a competing phase.", "r²SCAN can give a metal moments that are too large, or that the real one lacks, and can choose the wrong order."], "structure": {"cell": {"a": 4.575, "b": 8.813, "c": 4.556}, "sites": [["V", "4i", 0, 0.3157, 0], ["V", "4j", 0, 0.178, 0.5], ["Al", "2a", 0, 0, 0], ["Sn", "2c", 0.5, 0, 0.5]], "relaxed_in": "r²SCAN", "before_relaxation": {"source": "a calculated one from the Alexandria database", "space_group": "Cmmm", "cell": {"a": 4.529, "b": 8.902, "c": 4.503}, "sites": [["V", "4i", 0, 0.3078, 0], ["V", "4j", 0, 0.1828, 0.5], ["Al", "2a", 0, 0, 0], ["Sn", "2c", 0.5, 0, 0.5]]}}, "values": {"formation_energy_eV_per_atom": -0.198, "energy_above_hull_meV_per_atom": 38, "cohesive_energy_eV_per_atom": 4.45, "band_gap_eV": 0.0, "states_at_fermi_level_per_eV_per_atom": 0.82, "unenhanced_sommerfeld_coefficient_mJ_per_K2_per_mol_of_atoms": 1.93, "density_g_per_cm3": 6.32, "volume_Å3_per_atom": 15.31, "magnetic_order": "antiferromagnetic", "kind_of_order_is_decided_in_this_method": true, "net_moment_μB_per_formula_unit": 0.0, "formation_energy_with_spin_orbit_eV_per_atom": -0.198, "band_gap_with_spin_orbit_eV": 0.0, "states_at_fermi_level_with_spin_orbit_per_eV_per_atom": 0.82, "dimensions_of_bonding": 3, "is_polar": false, "nearest_neighbours_Å": {"V–V": 2.56, "V–Al": 2.77, "V–Sn": 2.77}, "neighbours": {"V1": "9 V (4 at 2.56 to 2.58 and 5 at 3.23 to 3.25 Å), 3 Al (1 at 2.78 and 2 at 2.81 Å) and 2 Sn at 2.80 Å", "V2": "9 V (4 at 2.58 to 2.62 and 5 at 3.14 to 3.23 Å), 2 Al at 2.77 Å and 3 Sn (2 at 2.77 and 1 at 2.84 Å)", "Al": "10 V (4 at 2.77, 2 at 2.78 and 4 at 2.81 Å) and 4 Sn at 3.23 Å", "Sn": "10 V (4 at 2.77, 4 at 2.80 and 2 at 2.84 Å) and 4 Al at 3.23 Å"}, "lowest_mixture_of_other_formulas": [{"formula": "V2Sn", "space_group": "I4/mmm", "share_of_atoms": 0.5, "formation_energy_eV_per_atom": -0.17, "structure_is_from": "OQMD"}, {"formula": "V3Al", "space_group": "Fm-3m", "share_of_atoms": 0.333, "formation_energy_eV_per_atom": -0.278, "structure_is_from": "our own calculations"}, {"formula": "VAl", "space_group": "P2_1/m", "share_of_atoms": 0.167, "formation_energy_eV_per_atom": -0.351, "structure_is_from": "OQMD"}], "energy_above_that_mixture_meV_per_atom": 38}, "notes_on_the_results": {"notes": ["The values with spin–orbit coupling rest on a further run, with no atom moved and the spins started along c. All the others leave it out. The coupling's change in the states at the Fermi level is only rough, above all near a band's edge, since its tetrahedra aren't corrected for the bands' curvature.", "The hull is built from a list of measured and predicted phases of these elements, in the same method. Most of those were relaxed by a learned potential and then loosely by DFT, which in a few left the potential's cell as it was. Where a further search of such a phase's structure and magnetic order ended lower and lowers the hull, that result counts.", "The relaxed crystal is itself among the listed phases, one from Alexandria."]}, "run_times": {"relaxation_and_ground_state": ["The learned potential PET-OMat, first guess at the structure, which DFT may not use (6 atoms): 14 s on 4 vCPUs (AMD EPYC).", "r²SCAN single point, 13 runs: from 8 s (6 atoms, 560 k-points, light settings) to 47 s (6 atoms, 972 k-points, spin-polarised) on 4 vCPUs (AMD EPYC), summing to 3.7 min.", "r²SCAN single point, 20 runs (12 atoms, spin-polarised, light settings): from 9 s (280 k-points) to 19 s (288 k-points) on 16 vCPUs, summing to 4.1 min.", "r²SCAN relaxation, 2 runs (6 atoms, 448 k-points): 18 s (7 steps) and 19 s (6 steps) on 4 vCPUs (AMD EPYC).", "r²SCAN relaxation (6 atoms, 432 k-points, spin-polarised, 7 steps): 21 s on 16 vCPUs (AMD EPYC).", "r²SCAN single point, 5 runs (spin-polarised, light settings): from 82 s (12 atoms, 216 k-points) to 2.8 min (6 atoms, 560 k-points) on 4 vCPUs (AMD EPYC), summing to 8.7 min.", "r²SCAN single point with band energies (6 atoms, 972 k-points, bands at 394 k-points, spin-polarised): 26 s on 16 vCPUs (AMD EPYC).", "r²SCAN single point with density of states (6 atoms, 256 k-points, 2,048-point k-mesh for the density of states, spin-polarised): 14 s on 16 vCPUs (Intel Xeon).", "r²SCAN+SOC single point with density of states (6 atoms, 256 k-points, 2,048-point k-mesh for the density of states): 2.0 min on 16 vCPUs (AMD EPYC).", "Together these used 2.8 vCPU-hours."]}}